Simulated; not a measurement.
{"formula": "Ba2HfZrS6", "space_group": "Fm-3m", "property": "refractive index and optical absorption", "method": {"name": "r²SCAN+rVV10 by independent particles, moved to HSE06's gap, without excitons, local fields, phonons or spin–orbit coupling", "program": "dft", "known_error": "In our tests on 54 crystals with direct gaps over 1.2 eV, it missed the refractive index measured below the gap by 3% on average, while Abbe numbers were about a quarter too high, and absorption near the edge was often only half the measured."}, "notes": ["The onsets share the error of HSE06's gap. In our tests on 150 semiconductors to which it gave 1 to 4 eV, HSE06 missed the measured gap by 0.3 eV on average, and was up to about 1 eV too narrow in ionic ones."], "caution": "Some of these results are doubtful; see the notes after them.", "structure": {"cell": {"a": 9.99}, "sites": [["Ba", "8c", 0.25, 0.25, 0.25], ["Hf", "4a", 0, 0, 0], ["Zr", "4b", 0.5, 0.5, 0.5], ["S", "24e", 0.249, 0, 0]], "relaxed_in": "r²SCAN+rVV10", "starting_structure": "a calculated one from the Alexandria database"}, "values": {"refractive_index_at_long_wavelengths": 2.8, "electronic_permittivity": 7.86, "refractive_index_at_589_nm": 3.4, "abbe_number": null, "onset_of_direct_absorption_at_1_per_μm_eV": 1.75, "onset_above_band_gap_eV": 0.43, "onset_of_direct_absorption_at_10_per_μm_eV": 2.18, "direct_absorption_at_589_nm_per_μm": 7.9, "efficiency_of_an_ideal_solar_cell_0.5_μm_thick_by_direct_absorption_percent": 19.6}, "ground_state": {"method": "r²SCAN+rVV10", "program": "dft", "energy_above_hull_meV_per_atom": 32, "magnetic_order": "none"}, "notes_on_the_results": {"notes": ["Every transition is moved up by 0.45 eV, which makes the least direct gap 1.31 eV, as in HSE06. That is also its band gap.", "The transition across r²SCAN+rVV10's least direct gap, at Γ, is forbidden or nearly so: its Kane energy 2|p|²/m is under 0.01 eV. The first transition at that point whose mean Kane energy is 1 eV or more lies 0.42 eV higher.", "Direct absorption that is under 1 per μm, but can still matter in a thick piece, begins at the least direct gap of 1.31 eV.", "Up to 8 eV, the mean ε₂, smoothed, has peaks of 7.9 at 3.7 eV, 9.6 at 4.4 eV, 6.3 at 6.2 eV and 6.6 at 7.2 eV.", "Light of 589 nm lies above the direct gap, so the index there is the real part of a complex one, which we haven't tested and which can change fast with the wavelength. The index doesn't rise from 656 nm to 486, where it is 3.33 and 3.19, so it has no Abbe number.", "Sunlight (AM1.5G) offers 35.6 mA/cm² above the band gap of 1.31 eV, of which a film 500 nm thick on a mirror, with no reflection at its front, absorbs 21.2. With only the radiative loss of a perfect absorber with that gap, a film's efficiency would be 19.6%.", "Spin–orbit coupling, which is left out, narrows the least direct gap by 0.05 eV, and may move the onsets by as much.", "The remaining notes are on the crystal's structure and ground state.", "At its size, the gap in r²SCAN+rVV10 is typically 20 to 40% too narrow, by our tests, and can be under half the real one."]}, "run_times": {"this_property": ["HSE06 single point (10 atoms, 4×4×4 k-mesh): 14 s on 16 vCPUs (AMD EPYC).", "r²SCAN+rVV10 single point with independent-particle optics, 2 runs (10 atoms, 5×5×5 k-mesh): 19 s (1 k-point for the optics, 36 empty bands) and 96 s (66 empty bands) on 4 vCPUs (AMD EPYC).", "Together these used 11 vCPU-minutes."]}}